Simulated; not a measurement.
{"formula": "Sr3RuC4", "space_group": "C2/m", "property": "plasma frequency and Fermi velocity", "method": {"name": "r²SCAN", "program": "The DFT code and BoltzTraP2 26.3.1", "known_error": "In our tests on 28 metals, its plasma frequencies missed the measured ones by 13% in the median and were mostly too high, most of all in the magnets Fe and FeSn, at 1.7 and 2.6 times the measured."}, "notes": ["BoltzTraP2 interpolated the bands from 3333 irreducible k-points. The sums over the Fermi surface are at 300 K, without spin–orbit coupling. The plasma frequency is Drude's, unscreened. All electrons are taken to have one mean free path λ, which isn't calculated. Correlations that make electrons heavier are left out."], "caution": "Some of these results are doubtful; see the notes after them.", "values": {"plasma_frequency_eV": 1.0, "rms_fermi_velocity_1e5_m_per_s": 2.36, "resistivity_times_mean_free_path_1e-16_ohm_m2": 128, "lowest_plasma_frequency_eV": 0.72, "highest_plasma_frequency_eV": 1.28, "resistivity_times_mean_free_path_along_best_axis_1e-16_ohm_m2": 93.5, "resistivity_times_mean_free_path_along_worst_axis_1e-16_ohm_m2": 208}, "structure": {"cell": {"a": 16.495, "b": 3.812, "c": 4.839, "beta": 101.44}, "sites": [["Sr", "2a", 0, 0, 0], ["Sr", "4i", 0.1687, 0, 0.7094], ["Ru", "2d", 0, 0.5, 0.5], ["C", "4i", 0.3378, 0, 0.8016], ["C", "4i", 0.3997, 0, 0.6757]], "relaxed_in": "r²SCAN", "starting_structure": "a calculated one from the Alexandria database"}, "ground_state": {"method": "r²SCAN", "program": "dft", "energy_above_hull_meV_per_atom": 47, "magnetic_order": "none"}, "notes_on_the_results": {"notes": ["The plasma frequency is 1.28 eV along b, 0.91 at 20° from c and 0.72 at 15° from [101], with a root mean square of 1.00. On their own k-mesh, these sums have 0.13 states per eV and atom at the Fermi level.", "The resistivity times λ is 93.5 × 10⁻¹⁶ Ω m² along b, 127 at 13° from c and 208 at 13° from the normal to the bc plane, with a harmonic mean of 128.", "In this method it has few carriers, whose number rests on a slight overlap of the bands, so these figures are only rough."]}, "run_times": {"this_property": ["r²SCAN single point with band energies, 8 runs (8 atoms, 280 k-points): from 6 s (bands at 164 k-points) to 23 s (bands at 1,171 k-points) on 16 vCPUs, summing to 82 s.", "BoltzTraP2, band interpolation and Boltzmann transport, 3 runs (8 atoms): from 2 s (2 bands, 164 irreducible k-points) to 6 s (3 bands, 1,171 irreducible k-points) on 4 vCPUs (AMD EPYC), summing to 11 s.", "BoltzTraP2, band interpolation and Boltzmann transport (8 atoms, 3 bands, 3,333 irreducible k-points): 23 s on 32 vCPUs (AMD EPYC).", "Together these used 35 vCPU-minutes."]}}